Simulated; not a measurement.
{"formula": "BaSrZnAl", "space_group": "R3m", "property": "relaxed structure and formation energy", "method": {"name": "r²SCAN+rVV10", "program": "dft", "known_error": "On layered crystals in our tests, it missed measured formation enthalpies by 0.08 eV per atom and volumes by 1.9% on average. Its competing phases and elements may have used any of our builds. Put on one zero, their energies agreed within 0.13 meV per atom in nine of ten, but about one magnetic run in fifty ended in another state."}, "notes": ["A learned potential took the relaxation's first steps, and DFT finished it. No distortion of lower symmetry was looked for, except any that an order of spins or orbitals brings, so the crystal may be unstable against one.", "The hull is built from a list of measured and predicted phases of these elements, in the same method. Most of those were relaxed by a learned potential and then loosely by DFT, which in a few left the potential's cell as it was.", "The states at the Fermi level are averaged over about 0.1 eV.", "Our list of phases has no other structure of this formula, so none was compared.", "r²SCAN+rVV10 can give a metal moments that are too large, or that the real one lacks, and can choose the wrong order."], "caution": "Some of these results are doubtful; see the notes after them.", "values": {"formation_energy_eV_per_atom": -0.202, "energy_above_hull_meV_per_atom": 29, "cohesive_energy_eV_per_atom": 2.6, "band_gap_eV": 0.0, "states_at_fermi_level_per_eV_per_atom": 0.62, "unenhanced_sommerfeld_coefficient_mJ_per_K2_per_mol_of_atoms": 1.47, "density_g_per_cm3": 3.52, "volume_Å3_per_atom": 37.42, "magnetic_order": "ferromagnetic", "kind_of_order_is_decided_in_this_method": false, "net_moment_μB_per_formula_unit": 0.81, "dimensions_of_bonding": 2, "is_polar": true, "nearest_neighbours_Å": {"Zn–Al": 2.61, "Sr–Zn": 3.35, "Ba–Al": 3.51}, "neighbours": {"Ba": "3 Al at 3.51 Å, 3 Zn at 3.53 Å, 1 Sr at 4.46 Å and 6 Ba at 4.53 Å", "Sr": "3 Zn at 3.35 Å and 3 Al at 3.37 Å", "Zn": "3 Al at 2.61 Å, 3 Sr at 3.35 Å and 3 Ba at 3.53 Å", "Al": "3 Zn at 2.61 Å, 3 Sr at 3.37 Å and 3 Ba at 3.51 Å"}, "lowest_mixture_of_other_formulas": [{"formula": "SrZn", "space_group": "Pnma", "share_of_atoms": 0.451, "formation_energy_eV_per_atom": -0.184, "structure_is_from": "the Materials Project"}, {"formula": "Ba4Al5", "space_group": "P6_3/mmc", "share_of_atoms": 0.45, "formation_energy_eV_per_atom": -0.304, "structure_is_from": "the Materials Project"}, {"formula": "Ba2Zn", "space_group": "I4/mmm", "share_of_atoms": 0.073, "formation_energy_eV_per_atom": -0.144, "structure_is_from": "the Materials Project"}, {"formula": "BaSr17", "space_group": "C2/m", "share_of_atoms": 0.026, "formation_energy_eV_per_atom": -0.011, "structure_is_by_analogy": true}], "energy_above_that_mixture_meV_per_atom": 29}, "structure": {"cell": {"a": 4.528, "c": 25.295}, "sites": [["Ba", "3a", 0, 0, 0], ["Sr", "3a", 0, 0, 0.1765], ["Zn", "3a", 0, 0, 0.427], ["Al", "3a", 0, 0, 0.7592]], "relaxed_in": "r²SCAN+rVV10", "before_relaxation": {"source": "a calculated one from the Alexandria database", "space_group": "R3m", "cell": {"a": 4.561, "c": 25.543}, "sites": [["Ba", "3a", 0, 0, 0], ["Sr", "3a", 0, 0, 0.1757], ["Zn", "3a", 0, 0, 0.4269], ["Al", "3a", 0, 0, 0.7589]]}}, "notes_on_the_results": {"notes": ["The strongest bonds, judged by their lengths, form layers, and the shortest contact between those is Ba–Sr at 4.75 Å.", "The formation energy is relative to bcc Ba, fcc Sr (ferromagnetic in r²SCAN+rVV10, unlike the real metal; the moments lower that metal by about 8 meV per Sr atom), hcp Zn and fcc Al.", "The magnetic order is undecided, since no order with opposed spins was tried."]}, "run_times": {"relaxation_and_ground_state": ["The learned potential PET-MAD, first guess at the structure, which DFT may not use (4 atoms): 18 s on 4 vCPUs (AMD EPYC).", "r²SCAN+rVV10 single point, 4 runs (4 atoms): from 8 s (256 k-points, light settings) to 18 s (256 k-points, spin-polarised, light settings) on 4 vCPUs (AMD EPYC), summing to 50 s.", "r²SCAN+rVV10 relaxation, 3 runs (4 atoms): from 19 s (256 k-points, spin-polarised, 6 steps) to 64 s (1,728 k-points, spin-polarised, 5 steps) on 16 vCPUs (AMD EPYC), summing to 1.7 min.", "r²SCAN+rVV10 relaxation (4 atoms, 256 k-points, 6 steps): 18 s on 4 vCPUs (AMD EPYC).", "r²SCAN+rVV10 single point with band energies (4 atoms, 1,728 k-points, bands at 156 k-points, spin-polarised): 55 s on 16 vCPUs (AMD EPYC).", "Together these used 48 vCPU-minutes."]}}